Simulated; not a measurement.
{"formula": "ZnAm6Si2S14", "space_group": "P3", "property": "plasma frequency and Fermi velocity", "method": {"name": "r²SCAN", "program": "The DFT code and BoltzTraP2 26.3.1", "known_error": "In our tests on 28 metals, its plasma frequencies missed the measured ones by 13% in the median and were mostly too high, most of all in the magnets Fe and FeSn, at 1.7 and 2.6 times the measured."}, "notes": ["BoltzTraP2 interpolated the bands from 656 irreducible k-points. The sums over the Fermi surface are at 300 K, without spin–orbit coupling. The plasma frequency is Drude's, unscreened. All electrons are taken to have one mean free path λ, which isn't calculated. Correlations that make electrons heavier are left out.", "In reality an actinide's 5f bands are much changed by spin–orbit coupling and by correlation, which are left out, so these figures are only a rough guide wherever those bands reach the Fermi level.", "These are the figures of the magnetic order that is given, and can change much with that order.", "The remaining notes are on the crystal's structure and ground state.", "Nearly all the compounds of Am from which the hull is built are copies of like elements' compounds, so a missing competing phase is likelier than usual.", "A partly filled 5f shell has several states in r²SCAN, and a calculation can end in one that is up to 0.1 eV per atom above the lowest, with another gap and another ranking of the magnetic orders. In our tests against measurement, r²SCAN bound trivalent americium too weakly, by about 0.8 eV for each Am atom, and tetravalent by 0.4. So it can make americium divalent where it really isn't.", "The ground state's moments on americium are the spins alone, without the orbital moments that spin–orbit coupling brings. In trivalent americium, the usual kind, the orbital moment cancels the spin, so americium may really have no moment.", "r²SCAN puts the filled 5f levels of americium too high and the empty ones too low, which can close a gap, and then makes its magnetic order unreliable.", "r²SCAN can give a metal moments that are too large, or that the real one lacks, and can choose the wrong order."], "caution": "Some of these results are doubtful; see the notes after them.", "values": {"plasma_frequency_eV": 0.39, "rms_fermi_velocity_1e5_m_per_s": 0.6, "resistivity_times_mean_free_path_1e-16_ohm_m2": 239, "lowest_plasma_frequency_eV": 0.2, "highest_plasma_frequency_eV": 0.61, "resistivity_times_mean_free_path_along_best_axis_1e-16_ohm_m2": 112, "resistivity_times_mean_free_path_along_worst_axis_1e-16_ohm_m2": 548, "spin_polarisation_of_current_percent": 100}, "structure": {"cell": {"a": 10.059, "c": 5.705}, "sites": [["Zn", "1a", 0, 0, 0.0134], ["Am", "3d", 0.1213, 0.3543, 0.2633], ["Am", "3d", 0.3551, 0.2311, 0.7619], ["Si", "1b", "1/3", "2/3", 0.68], ["Si", "1c", "2/3", "1/3", 0.1759], ["S", "1b", "1/3", "2/3", 0.0453], ["S", "1c", "2/3", "1/3", 0.5411], ["S", "3d", 0.0853, 0.2441, 0.7867], ["S", "3d", 0.1111, 0.5891, 0.5344], ["S", "3d", 0.2454, 0.1619, 0.267], ["S", "3d", 0.5242, 0.1108, 0.0304]], "relaxed_in": "r²SCAN", "starting_structure": "a guess, made by putting other elements into another crystal's structure, with its cell estimated from like compounds, by learned potentials and a fit to DFT's volumes"}, "ground_state": {"method": "r²SCAN", "program": "dft", "energy_above_hull_meV_per_atom": 15, "magnetic_order": "ferromagnetic"}, "notes_on_the_results": {"notes": ["The plasma frequency is 0.20 eV in the ab plane and 0.61 along c, with a root mean square of 0.39.", "The resistivity times λ is 548 × 10⁻¹⁶ Ω m² in the ab plane and 112 along c, with a harmonic mean of 239.", "The mean plasma frequency is 0.39 eV for the majority spin and 0.00 eV for the minority spin, which add in squares. In these sums the two spins have 0.35 and 0.00 states per eV and atom. With one relaxation time, the current's spin polarisation is 100%, in favour of the majority spin.", "A plasma frequency under 0.2 eV may be mostly the k-mesh's noise.", "The remaining notes are on the crystal's structure and ground state.", "Spin–orbit coupling takes the ground state's density of states at the Fermi level from 0.43 to 0.69 per eV per atom. So large a change may come from a sharp peak, and is then unreliable."]}, "run_times": {"this_property": ["r²SCAN single point with band energies, 12 runs (23 atoms, 225 k-points, spin-polarised): from 4.6 min (bands at 34 k-points) to 17 min (bands at 218 k-points) on 16 vCPUs (Intel Xeon), summing to 2.1 h.", "BoltzTraP2, band interpolation and Boltzmann transport, 4 runs (23 atoms, 19 bands): from 4 s (34 irreducible k-points) to 10 s (656 irreducible k-points) on 4 vCPUs (AMD EPYC), summing to 22 s.", "Together these used 33 vCPU-hours."]}}